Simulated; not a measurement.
{"property": "capture of carriers at a defect's level", "host": "germanium", "formula": "Ge", "space_group": "Fd-3m", "defect": "an interstitial Ge", "symbol": "Ge_i", "level": "(+2/+1)", "series": ["Capture at the levels of Ge_i in germanium", "Capture at the (+2/+1) level of Ge_i in germanium, alone and with a neighbouring defect", "Capture at the (+2/+1) level of interstitials in germanium", "Capture at the (+2/+1) level of interstitial Ge, in several hosts"], "method": "Every value is calculated by DFT, and not measured, in our plane-wave PAW DFT code. Each is under its method's name: the screened hybrid HSE06; DD-r²SCAN, which is r²SCAN with a share of 1/ε∞ = 0.065 of unscreened exact exchange; the middle-range hybrid HISS; or plain r²SCAN, whose gap is too narrow. The cell has 216 sites, on the measured lattice (at 298 K, doi:10.1107/S0021889875010965), with a shifted 2×2×2 k-mesh and smooth cutoffs centred on 360 eV (HSE06 and HISS) and 390 eV (DD-r²SCAN and r²SCAN). The defect's runs and the band edges take large frozen cores for Ge. Each charge's start came from a search of many sites, shapes and spins in r²SCAN and HSE06. HSE06 relaxed those starts. To find two states that a downhill path joins, one charge's structure is then given the other charge and relaxed. Each method relaxed both states at those spins, and followed each along the line through the minima, with closed shells kept unpolarised. Lower electronic states were searched for at both minima's structures, and not at the other points. The points take a looser SCF tolerance than the default, which moved a test's energy by under 0.2 meV. Where the carrier leaves its orbital on the defect, the difference of the two curves is extended as a straight line. Levels have Kumagai and Oba's correction (Phys. Rev. B 89, 195205), and count from that method's own band edges. Cross-sections follow Alkauskas, Yan and Van de Walle (Phys. Rev. B 90, 075202), on each method's anharmonic curves. All take HSE06's electron–phonon coupling with the bands within 26 meV of the edge, uncorrected for the cell's charge, and a point charge's Sommerfeld factor at HSE06's harmonic mean mass. That analysis is by our own code. There is no spin–orbit coupling, dispersion term, vibrational entropy or narrowing of the gap by vibrations.", "lab_check": {"result": "This kind missed most of the marks that were set before it was compared with measurements. Only its levels passed. The figures are HSE06's, mostly for Si, Ge and GaN, and no gate oxide or silicon nitride was checked.", "levels": "Passed in HSE06 and DD-r²SCAN, and missed in the other two. 55 of 57 were found, and missed by 0.13 eV on average (10% of the gap), and by up to 0.67. DD-r²SCAN's missed by 0.13, HISS's by 0.18 and r²SCAN's by 0.28. Differences within a host missed by 0.14 eV, which is 90% of their mean size, though those over 0.2 eV had the right sign in 93% of pairs. The only three in oxides (Ga₂O₃ and ZnO) were all about 0.4 eV too shallow (34 to 71% of their depth). HSE06's gaps of GaN and AlN are 8% too narrow, and the other hybrids' 5 to 16% too wide. Oxides' gaps may be further off.", "relaxation_energies": "Missed. 20 were too large by 0.17 eV on average (53% of the measured mean), as an offset and not a factor, and the other hybrids' were larger still. In GaN about 0.07 eV of that comes from how the measured ones are defined. Changes within a host were good to 28%, and those over 0.1 eV had the right sign in 96% of pairs. Ten phonon energies were 37% too low, largely as they leave out the ions beyond the cell.", "light": "Missed. All 16 energies were too low, by 0.45 eV on average (17%; DD-r²SCAN's missed by 12% and HISS's by 11%) and by up to 1.3 in ZnO, though changes over 0.2 eV within a host all had the right sign. Ten widths in GaN were within 11% on average, but their order was unreliable.", "cross_sections": "Missed badly. 30 of 44 got a value. The 16 that release under three times their relaxation energy were off by a median factor of 10, and by up to 10⁵. The other 14 were off by a median factor of about 6,000, and by up to 10¹⁰ or more, nearly all too low, as were all 7 at attractive centres.", "barriers": "Missed. The cross-sections' own had a value for only 11, which missed by 0.02 eV on average, or as much as their size. Of the 16 classical barriers on the curves, 8 were under 0.1 eV, and the rest were 0.12 to 2.3 eV. So a high barrier or a small cross-section here doesn't show that the real capture is slow."}, "known_error": "A random sample, of 69 levels of 25 defects, was repeated in HSE06 in a cell about twice as large, at one k-point. In gaps over 2 eV the levels moved by 0.3% of the gap on average, the relaxation energies by 1.5% of their mean and the barriers by 5% of theirs. In narrower gaps those were 1.3%, 7% and 27%, the last mostly in a few cases. Cross-sections typically moved under twofold, but at worst by over 10⁵ (in Ge). By the later, fuller set of those repeats, about one in nine distances between the minima, and one in seven Huang–Rhys factors, moved by 10% or more. Searching 26 crossings in all coordinates changed their barriers by about 20% of their mean, and lowered 5 by over 0.1 eV. In a small cell, VASP's HSE06 repeated 172 sums of the two relaxation energies to 0.3% of their mean in the wider gaps, and to 0.5% in the narrower. In one more it ended in another electronic state, and was 55% higher. A barrier that rests on an extended curve is rough. Searching 47 defects again, with three times the random moves, found a state that was over 0.1 eV lower at 5 of their 154 stable charges (3%), all in oxides.", "definitions": "Q is the mass-weighted distance along the straight line from the higher charge's minimum (x = 0) to the lower's (x = 1). A charge's relaxation energy is its energy at the other's structure above its own minimum. Its phonon energy is from the cell's curvature along Q about that minimum, and its Huang–Rhys factor counts the phonons in its relaxation. A barrier on the curves is the least classical energy at which the two states meet, with the carrier at its band's edge. Tunnelling or a crossing off the line can make a real activation energy far lower, and a repulsive centre's field adds to it. Marcus's is (released − λ)²/4λ, for the mean relaxation energy λ, where the two are within twofold. A capture is inverted if it releases more than the final charge's relaxation energy. Light's energies are vertical ones, between the level and that band's edge. They're given where they lie in the gap and both charges keep the carrier on the defect, and don't show that it glows. A width is at half height, for a Gaussian. It takes one vibration along the line for all those in the cell, and so is narrower than they would give wherever soft and stiff ones both take part. A cross-section is for direct capture by many phonons alone, into one final structure, and is the coefficient over √(3kT/m), with the density-of-states mass. It leaves out capture through excited or hydrogen-like states, other vibrations, Auger capture and light, so a real one can be far larger. The carrier is taken to be in its band, though many oxides trap holes by themselves. A host's atom between the sites, with an empty site beside it, has sometimes just swung aside by about 1 Å, with its bonds whole. A small v is a vacancy.", "notes_with_values_in_HSE06_unless_they_name_another_method": ["Some of these results are doubtful; see the notes after them."], "band_gap_eV": {"HSE06": 0.79, "DD-r²SCAN": 0.7, "HISS": 1.06, "r²SCAN": 0.45}, "level_above_valence_band_eV": {"HSE06": 0.73, "DD-r²SCAN": 0.62, "HISS": 0.82, "r²SCAN": 0.51}, "distance_between_the_minima_u½Å": {"HSE06": 10.73, "DD-r²SCAN": 10.64, "HISS": 10.65, "r²SCAN": 10.66}, "longest_move_of_an_atom_Å": {"HSE06": 0.95, "DD-r²SCAN": 0.9, "HISS": 0.89, "r²SCAN": 0.92}, "states": [{"charge": 2, "net_spin_μB": 0, "structure_in_HSE06": "One Ge lies between the sites, with 10 Ge at 2.61 to 2.90 Å.", "relaxation_energy_eV": {"HSE06": 1.07, "DD-r²SCAN": 0.99, "HISS": 1.07, "r²SCAN": 0.93}, "phonon_energy_meV": {"HSE06": 17, "DD-r²SCAN": 17, "HISS": 17, "r²SCAN": 17}, "Huang_Rhys_factor": {"HSE06": 62.0, "DD-r²SCAN": 59.0, "HISS": 63.0, "r²SCAN": 55.0}}, {"charge": 1, "net_spin_μB": 1, "structure_in_HSE06": "One Ge lies between the sites, with 4 Ge at 2.40 to 2.55 Å. One Ge lies between the sites, with 7 Ge at 2.47 to 2.88 Å. A 4-fold site of Ge is empty, 1.02 Å from the Ge and 1.78 Å from the Ge. Those two atoms are 2.49 Å apart.", "relaxation_is_a_rough_one_from_an_extended_curve_in": "HSE06, DD-r²SCAN, HISS and r²SCAN", "relaxation_energy_eV": {"HSE06": 0.44, "DD-r²SCAN": 0.41, "HISS": 0.62, "r²SCAN": 0.44}, "phonon_energy_meV": {"HSE06": 10, "DD-r²SCAN": 10, "HISS": 11, "r²SCAN": 10}, "Huang_Rhys_factor": {"HSE06": 44.0, "DD-r²SCAN": 40.0, "HISS": 57.0, "r²SCAN": 45.0}}], "electron_capture": {"reaction": "Ge_i(+2) + e⁻ → Ge_i(+1)", "centre": "attractive", "energy_released_eV": {"HSE06": 0.06, "DD-r²SCAN": 0.08, "HISS": 0.24, "r²SCAN": -0.07}, "barrier_rests_on_an_extended_curve_in": "HSE06, DD-r²SCAN, HISS and r²SCAN", "barrier_on_the_curves_eV": {"HSE06": 0.18, "DD-r²SCAN": 0.15, "HISS": 0.14, "r²SCAN": 0.26}, "Marcus's_barrier_eV": {"HISS": 0.11}, "no_cross_section": "No usable electron–phonon coupling was obtained."}, "hole_capture": {"reaction": "Ge_i(+1) + h⁺ → Ge_i(+2)", "centre": "repulsive", "energy_released_eV": {"HSE06": 0.73, "DD-r²SCAN": 0.62, "HISS": 0.82, "r²SCAN": 0.51}, "barrier_on_the_curves_eV": {"HSE06": 0.06, "DD-r²SCAN": 0.07, "HISS": 0.03, "r²SCAN": 0.1}, "Marcus's_barrier_eV": {"HISS": 0.0}, "no_cross_section": "No usable electron–phonon coupling was obtained."}, "agreement_between_methods": {"the_level_lies": {"in the gap's upper half": "HSE06, DD-r²SCAN and HISS", "outside the gap": "r²SCAN"}, "the_lower_barrier_on_the_curves_is": {"the hole's": "HSE06, DD-r²SCAN, HISS and r²SCAN"}, "the_electron's_capture_is": {"not inverted": "HSE06, DD-r²SCAN, HISS and r²SCAN"}, "the_hole's_capture_is": {"not inverted": "HSE06, DD-r²SCAN, HISS and r²SCAN"}, "range_of_λ_among_the_hybrids_as_percent_of_its_mean": 19}, "atoms_in_HSE06": {"orbital_that_takes_the_carrier": "By Löwdin's projections at x = 0.5 and one k-point, which can make like atoms differ, it has 19% on Ge2 (mostly p), 11% on Ge6 (mostly p) and 9% on Ge1 (mostly p), and 17% on the half of the atoms that is furthest from the defect.", "bonds_and_near_distances_that_change_most_Å_from_+2_to_+1": ["Ge2–Ge6 2.548 → 3.622", "Ge1–Ge6 2.901 → 2.468", "Ge5–Ge1 2.609 → 2.878", "Ge1–Ge4 2.609 → 2.877", "Ge3–Ge1 2.609 → 2.824", "Ge1–Ge7 2.903 → 2.759"], "columns": "atom | place at x = 0, in Å from the defect's middle | move to x = 1, in Å | moments at x = 0 and 1, in μB", "nearest_atoms": ["Ge1 | 0.00 0.00 0.00 | -0.32 0.32 -0.53 | 0.00 0.06", "Ge2 | -1.51 1.51 -1.50 | -0.55 0.55 0.55 | 0.00 0.33", "Ge3 | 1.51 -1.51 -1.50 | 0.05 -0.05 0.00 | 0.00 0.04", "Ge4 | 1.51 1.51 1.51 | -0.03 -0.12 -0.05 | 0.00 0.01", "Ge5 | -1.51 -1.51 1.51 | 0.12 0.03 -0.05 | 0.00 0.01", "Ge6 | 0.00 0.00 -2.90 | 0.10 -0.10 -0.02 | 0.00 0.06", "Ge7 | 0.00 2.90 0.00 | 0.07 0.07 0.12 | 0.00 0.02", "Ge8 | 2.90 0.00 0.00 | -0.04 -0.04 -0.03 | 0.00 0.01", "Ge9 | -2.90 0.00 0.00 | -0.07 -0.07 0.12 | 0.00 0.02", "Ge10 | 0.00 0.00 2.90 | 0.01 -0.01 -0.05 | 0.00 0.00", "Ge11 | 0.00 -2.90 0.00 | 0.04 0.04 -0.03 | 0.00 0.01"]}, "curves_in_HSE06": {"columns": "x | Q in u½Å | the cell's energy in eV above its own minimum, of Ge_i(+2) | of Ge_i(+1). Brackets mark a point that the curve leaves out, as one charge's electrons are changing their state there or before it, and a dash one that wasn't obtained.", "points": ["-0.55 | -5.95 | 2.670 | (2.487)", "-0.44 | -4.77 | 1.456 | (1.291)", "-0.32 | -3.46 | 0.640 | (0.482)", "-0.22 | -2.38 | 0.261 | (0.105)", "0.00 | 0.00 | 0.000 | (-0.153)", "0.12 | 1.34 | 0.050 | (-0.103)", "0.25 | 2.68 | 0.165 | (0.010)", "0.38 | 4.02 | 0.307 | (0.141)", "0.50 | 5.36 | 0.457 | 0.178", "0.62 | 6.70 | 0.607 | 0.130", "0.75 | 8.05 | 0.756 | 0.070", "0.88 | 9.39 | 0.910 | 0.020", "1.00 | 10.73 | 1.070 | 0.000", "1.32 | 14.13 | (1.364) | 0.172", "1.59 | 17.02 | – | 0.495", "1.90 | 20.43 | – | 1.044", "2.22 | 23.83 | – | 2.078"]}, "host_crystal": {"primitive_cell_Å": ["0.0000 2.8289 -2.8289", "-2.8285 -2.8288 0.0000", "0.0000 2.8289 2.8289"], "supercell_matrix": [[3, 6, 3], [3, 0, 3], [3, 0, -3]], "nearest_image_Å": 17, "means_over_directions_in_HSE06": {"optical_permittivity": 15.36, "static_permittivity": 15.4}, "masses_of_one_band_and_valley_in_HSE06": {"electron": {"density_of_states": 0.21, "harmonic_mean": 0.12}, "hole": {"density_of_states": 0.39, "harmonic_mean": 0.077}}}, "notes_on_the_results": {"notes_with_values_in_HSE06_unless_they_name_another_method": ["Ge_i(+1) is never the lowest charge (a negative U), by at least 0.41 eV: +2 and 0 are equal at 0.32 eV from the valence band's edge.", "In HSE06, DD-r²SCAN, HISS and r²SCAN an atom moves by over 0.6 Å, so one straight vibration describes the change only roughly.", "In r²SCAN the level lies outside the gap, so one of the two charges would give up its carrier to a band.", "In r²SCAN the curves leave out one or more points at or between the minima, from where the energy or slope breaks from their trend, so barriers beyond that are less sure."]}, "run_times": ["HSE06 relaxation and search for lower electronic states in our DFT code, 3 runs (217 atoms): 28 to 43 s each on one H200.", "HSE06 in our DFT code: both charges' relaxations, the points of both curves, and the searches for lower electronic states (217 atoms): 449 s on one H200.", "HSE06 relaxation of the perfect supercell, and band edges in the primitive cell, in our DFT code (216 atoms): 15 s on one H100.", "DD-r²SCAN in our DFT code: both charges' relaxations, the points of both curves, and the searches for lower electronic states (217 atoms): 656 s on one H200.", "DD-r²SCAN relaxation of the perfect supercell, and band edges in the primitive cell, in our DFT code (216 atoms): 21 s on one H200.", "HISS in our DFT code: both charges' relaxations, the points of both curves, and the searches for lower electronic states (217 atoms): 459 s on one H200.", "HISS relaxation of the perfect supercell, and band edges in the primitive cell, in our DFT code (216 atoms): 36 s on one H200.", "r²SCAN in our DFT code: both charges' relaxations, the points of both curves, and the searches for lower electronic states (217 atoms): 2,575 s on 32 vCPUs (AMD EPYC).", "r²SCAN relaxation of the perfect supercell, and band edges in the primitive cell, in our DFT code (216 atoms): 46 s on 32 vCPUs (AMD EPYC)."]}